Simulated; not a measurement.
{"formula": "Gd3Ga5O12", "space_group": "Ia-3d", "property": "vacancy", "of": {"defect": "O vacancy", "charge": 0}, "method": {"name": "r²SCAN supercell, relaxed in a fixed cell", "program": "dft", "known_error": "In 25 pure metals the vacancy's energy was 0.3 eV from the measured one on average and up to 1.1 eV off, and O's in twelve oxides 0.8 eV and up to 1.9; no alloy or metallic compound was checked, and of magnetic compounds only two oxides, whose O vacancies were 0.3 and 0.9 eV too high."}, "notes": ["It is in an antiferromagnetic supercell of 80 atoms that repeats every 10.7 Å.", "In the compound the chemical potential of O is at most its element's, and wherever it is lower, the vacancy costs less by as much.", "Only the neutral defect was calculated, though in a crystal with a gap a charged one may cost less.", "The remaining notes are on the crystal's structure and ground state.", "The gap in r²SCAN is typically 20 to 30% too narrow, by our tests.", "r²SCAN can choose the wrong magnetic order, or give one to a crystal that really has none."], "caution": "The crystal's structure or ground state is in some doubt; see the notes after the results.", "values": {"formation_energy_with_its_atom_put_in_its_element_eV": 5.02, "the_same_with_no_atom_moved_eV": 5.56, "element_as": "O₂ molecules", "change_of_net_moment_muB": 0.0}, "structure": {"cell": {"a": 12.376}, "sites": [["Gd", "24c", 0.125, 0, 0.25], ["Ga", "16a", 0, 0, 0], ["Ga", "24d", 0.375, 0, 0.25], ["O", "96h", 0.0286, 0.0539, 0.6493]], "relaxed_in": "r²SCAN", "starting_structure": "a measured one from the Crystallography Open Database"}, "ground_state": {"method": "r²SCAN", "program": "dft", "energy_above_hull_meV_per_atom": 0, "magnetic_order": "antiferromagnetic", "kind_of_order_is_decided_in_this_method": false}, "notes_on_the_results": {"notes": ["A magnetic order or a slight distortion makes its O atoms unlike, and this is the cheapest that was calculated.", "Relaxing moves the nearest atoms: 2 Ga by between 0.32 Å inwards and 0.04 Å outwards.", "The crystal's gap in r²SCAN is 4.05 eV, and the vacancy leaves 2.0 electrons in it, about 1.8 eV above the valence band.", "A learned potential (PET-OMat) gave DFT its first guesses, and found no other low minimum by pushing the atoms around this vacancy. From the undistorted crystal, DFT reached the same energy. Also relaxed: another O, at the same energy (its largest move is Ga's 0.33 Å and its highest filled level lies about 1.8 eV above the valence band); a third O, at the same energy (its largest move is Ga's 0.33 Å and its highest filled level lies about 1.8 eV above the valence band); a fourth O, at the same energy (its largest move is Ga's 0.33 Å and its highest filled level lies about 1.8 eV above the valence band); a further O, at the same energy; a further O, at the same energy.", "The remaining notes are on the crystal's structure and ground state.", "The magnetic order is undecided, since the lowest states are too close to rank with confidence.", "The gap depends on the order: in r²SCAN and on the same k-points, another state, with a net moment of 7.0 μB per formula unit, has a gap that is 0.07 eV narrower."]}, "run_times": {"this_property": ["The learned potential PET-OMat, relaxations of a supercell with a vacancy (79 atoms, 6 defect positions): 79 s on 16 vCPUs (AMD EPYC).", "r²SCAN relaxation in a fixed cell, 13 runs (2×2×2 k-mesh, spin-polarised): from 77 s (79 atoms, 5 steps) to 1.9 min (79 atoms, 7 steps) on 16 vCPUs (AMD EPYC), summing to 20 min.", "r²SCAN single point, 14 runs (spin-polarised): from 30 s (80 atoms, 2×2×2 k-mesh) to 3.5 min (79 atoms, 3×3×3 k-mesh) on 16 vCPUs (AMD EPYC), summing to 24 min.", "Together these used 12 vCPU-hours.", "Its runs, timed or not, include those on the perfect crystal, but not any shared ones behind its element's energy."]}}